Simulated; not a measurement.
{"formula": "BaNiS2", "space_group": "P4/nmm", "property": "plasma frequency and Fermi velocity", "method": {"name": "r²SCAN", "program": "The DFT code and BoltzTraP2 26.3.1", "known_error": "In our tests on 28 metals, its plasma frequencies missed the measured ones by 13% in the median and were mostly too high, most of all in the magnets Fe and FeSn, at 1.7 and 2.6 times the measured."}, "notes": ["BoltzTraP2 interpolated the bands from 704 irreducible k-points. The sums over the Fermi surface are at 300 K, without spin–orbit coupling. The plasma frequency is Drude's, unscreened. All electrons are taken to have one mean free path λ, which isn't calculated. Correlations that make electrons heavier are left out.", "These are the figures of the magnetic order that is given, and can change much with that order.", "The remaining notes are on the crystal's structure and ground state.", "Without a U, r²SCAN can turn an insulating sulfide or selenide with moments into a metal, as r²SCAN did GaV₄S₈ in our tests, though most such metals had no gap in HSE06 either.", "r²SCAN can give a metal moments that are too large, or that the real one lacks, and can choose the wrong order."], "caution": "Some of these results are doubtful; see the notes after them.", "values": {"plasma_frequency_eV": 1.46, "rms_fermi_velocity_1e5_m_per_s": 2.43, "resistivity_times_mean_free_path_1e-16_ohm_m2": 60.1, "lowest_plasma_frequency_eV": 0.85, "highest_plasma_frequency_eV": 1.68, "resistivity_times_mean_free_path_along_best_axis_1e-16_ohm_m2": 47.9, "resistivity_times_mean_free_path_along_worst_axis_1e-16_ohm_m2": 123}, "structure": {"origin_choice": 2, "cell": {"a": 4.489, "c": 8.888}, "sites": [["Ba", "2c", 0.25, 0.25, 0.3044], ["Ni", "2c", 0.25, 0.25, 0.9168], ["S", "2a", 0.75, 0.25, 0], ["S", "2c", 0.25, 0.25, 0.6578]], "relaxed_in": "r²SCAN", "starting_structure": "a measured one from the Crystallography Open Database"}, "ground_state": {"method": "r²SCAN", "program": "dft", "energy_above_hull_meV_per_atom": 22, "magnetic_order": "antiferromagnetic"}, "notes_on_the_results": {"notes": ["The plasma frequency is 1.68 eV in the ab plane and 0.85 along c, with a root mean square of 1.46.", "The resistivity times λ is 47.9 × 10⁻¹⁶ Ω m² in the ab plane and 123 along c, with a harmonic mean of 60.1.", "In this method it has few carriers, whose number rests on a slight overlap of the bands, so these figures are only rough.", "The remaining notes are on the crystal's structure and ground state.", "In its magnetic order, a distortion strains the crystal by up to 0.3%, which is averaged out in the structure that is given."]}, "run_times": {"this_property": ["r²SCAN single point with band energies, 8 runs (16 atoms, 240 k-points, spin-polarised): from 38 s (bands at 50 k-points) to 2.5 min (bands at 320 k-points) on 16 vCPUs, summing to 10 min.", "BoltzTraP2, band interpolation and Boltzmann transport, 4 runs (16 atoms, 10 bands): from 2 s (123 irreducible k-points) to 5 s (704 irreducible k-points) on 4 vCPUs (AMD EPYC), summing to 14 s.", "Together these used 2.8 vCPU-hours."]}}